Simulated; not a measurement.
{"formula": "BaGe2", "space_group": "Pnma", "property": "point defect", "of": {"defect": "Ba vacancy", "site": ["Ba", "4c", 0.0137, 0.25, 0.1918]}, "method": {"name": "HSE06 supercell at one k-point, with the atoms held where r²SCAN left them after a search in PBEsol, and corrected for its size", "program": "VASP 6.6.1, with our DFT code for the band gap and the permittivities, and pydefect 0.10.1 for the correction", "known_error": "This sort of defect wasn't checked systematically, but donors' levels deeper than 0.1 eV were 0.3 eV from measured ones on average, and anion vacancies' 0.5 eV."}, "notes": ["Charges from +2 to −2 were calculated, in a supercell of 48 atoms whose images lie 11.5 Å apart. There, at one mean-value k-point, away from Γ, VASP relaxed nine defect structures with PBEsol, and then, with r²SCAN, the best at each charge that the defect held. A relaxation stops, often at its first step in the second functional, once it is predicted to gain under 4 meV more in the first or 8 meV in the second, and that gain is counted. One that runs out of steps may have up to 50 meV left. The size correction (after Kumagai and Oba) uses a static permittivity of 18.2 to 19.6 by axis. Of two sites it is on the one that is lowest at a charge of 0, by 0.22 eV in PBEsol. Its other charges were started only there, and on another site its levels may differ.", "VASP then ran HSE06 on one of the defect's structures and on the perfect cell, with the atoms held. Those are the states that were stable in r²SCAN or might become so, and the hybrid hasn't tested any other charge. The valence-band top is the perfect cell's highest level, moved by r²SCAN's step from its k-point to the true top, and the gap of 1.0 eV is HSE06's by our DFT code."], "caution": "Some of these results are doubtful; see the notes after them.", "values": {"host_band_gap_eV": 0.99, "stable_charges": null, "transition_levels": [{"charges": "0/-1", "above_valence_band_eV": null, "below_conduction_band_eV": null}, {"charges": "-1/-2", "above_valence_band_eV": null, "below_conduction_band_eV": null}]}, "structure": {"cell": {"a": 9.181, "b": 6.844, "c": 11.704}, "sites": [["Ba", "4c", 0.0137, 0.25, 0.1918], ["Ba", "4c", 0.3457, 0.25, 0.9057], ["Ge", "4c", 0.1955, 0.25, 0.4608], ["Ge", "4c", 0.422, 0.25, 0.5908], ["Ge", "8d", 0.1933, 0.0647, 0.6482]], "relaxed_in": "r²SCAN", "starting_structure": "a calculated one from the Materials Project"}, "ground_state": {"method": "r²SCAN", "program": "our DFT code", "energy_above_hull_meV_per_atom": 0, "magnetic_order": "none"}, "notes_on_the_results": {"notes": ["As the Fermi level rises through the gap, the defect's charge seems to go from 0 to −1, then −2. (0/−1) isn't settled: at a charge of 0, a further hole may well be held like the one before it, but this method can't show by how much. (−1/−2) isn't settled: at a charge of −1, its hole might trap itself in so polar a crystal, and no distortion that would trap it was calculated. It isn't known whether the defect can turn positive.", "Counting from the valence-band top, the study from r²SCAN's energies, in the same gap, has (0/−1) not settled; (−1/−2) not settled. Not all of that study's levels are settled.", "At a charge of −2, its 9 nearest Ge (at first 3.41 to 3.67 Å away) move by under 0.05 Å on average.", "The remaining notes are on the crystal's structure and ground state.", "At its size, the gap in r²SCAN is typically 20 to 40% too narrow, by our tests, and can be under half the real one."]}, "run_times": {"this_property": ["Our DFT code, r²SCAN single point (24 atoms, 18 k-points): 90 s on 4 vCPUs (AMD EPYC 7R43).", "Our DFT code, HSE06 single point with band energies (24 atoms, 18 k-points, bands at 3 k-points): 4.5 min on 32 vCPUs (AMD EPYC).", "Our DFT code, r²SCAN single point with band energies (24 atoms, 32 k-points, bands at 4 k-points): 45 s on 4 vCPUs (Intel Xeon 6975P-C).", "Our DFT code, r²SCAN DFPT Γ-point phonons, permittivity and Born charges with their ground state (24 atoms, 36 k-points, further k-points of its own for the field's response): 10 min on 16 vCPUs (AMD EPYC).", "pydefect, finite-size charge corrections, 8 runs: 2 to 3 s each on 4 vCPUs (AMD EPYC), summing to 18 s.", "Its runs, timed or not, include those on the perfect crystal, and the semilocal search for the defect's structures."]}}